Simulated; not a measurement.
{"formula": "Cd4TeSe3", "space_group": "R3m", "property": "lattice thermal conductivity", "of": {"temperature_K": 300}, "method": {"name": "the phonons' Boltzmann equation with three-phonon, four-phonon and isotope scattering, and wave-like tunnelling between branches, on forces from r²SCAN+rVV10", "program": "The DFT code, phono3py 4.13 and FourPhonon 1.3, with our own scripts for the force constants", "known_error": "In our test of r²SCAN near 300 K on 44 crystals that are bonded in three dimensions, it lay typically 13% above single crystals' measured values and 50% above polycrystals', and one in ten was off by a factor of 2."}, "notes": ["Te and Se are ordered here on sites with like surroundings, over which a real sample may mix them at random. The conductivity is the ordered model's. Scattering by disorder is left out, so the disordered alloy's may be several times lower, above all where it mixes unlike masses.", "The conductivity is a mean over directions, for the perfect lattice as it is at 0 K, whether or not that survives to this temperature.", "The force constants were fitted to the forces in 170 randomly displaced supercells, with Born charges found by perturbation theory with r²SCAN.", "The strongest bonds set the cubic forces' share, which says little of a loosely held atom.", "The carriers' medians are weighted by the heat that each mode carries, and that of the free path needn't be the product of the other two. These medians follow whichever modes still carry the heat, so more scattering can raise them.", "Branches are counted from the lowest at each wavevector.", "The phonons' mesh has 1,521 wavevectors, and a listed mode's share of the heat is that of all its equivalent wavevectors together. The modes nearest Γ also stand for the longer waves that the mesh misses, so their shares, and those of the lowest frequencies, depend on the mesh. The four-phonon rates are sampled at random, so the lifetime and share of a mode that is scattered mostly that way can be far off.", "Tunnelling between branches is in the conductivity, and is left out of the shares of the heat and of the medians.", "The grains' walls are taken to scatter every phonon. The values by axis within one grain have the bulk crystal's tunnelling.", "An element's sites are numbered in the order in which the structure lists them.", "Wavevectors q are in the reciprocal axes of the conventional cell.", "The values leave out spin–orbit coupling.", "The remaining notes are on the crystal's structure and ground state.", "The ground state's two gaps alone don't show whether spin–orbit coupling has inverted the bands.", "With spin–orbit coupling a gap in r²SCAN+rVV10 is usually too narrow, unless the bands are inverted, so it needn't be nearer the real one than the gap without."], "caution": "The crystal's structure or ground state is in some doubt; see the notes after the results.", "values": {"conductivity_W_per_m_K": 3.4, "conductivity_by_axis_W_per_m_K": {"a": 3.5, "b": 3.5, "c": 3.2}, "isotopically_pure_conductivity_W_per_m_K": 3.4, "conductivity_in_100_nm_grains_W_per_m_K": 2.0, "conductivity_by_axis_within_one_100_nm_grain_W_per_m_K": {"a": 2.2, "b": 2.2, "c": 1.6}, "frequency_below_which_heat_is_carried_in_100_nm_grains_cm-1": {"50%": 36, "90%": 95}, "percent_of_heat_by_the_lowest_three_branches_in_100_nm_grains": 40, "lattice_thermal_diffusivity_mm2_per_s": 2.5, "isochoric_heat_capacity_MJ_per_m3_K": 1.34, "heat_carriers": {"median_free_path_nm": 72, "median_speed_km_per_s": 1.6, "median_lifetime_ps": 36, "percent_of_heat_capacity_that_carries_half_the_heat": 1.1}, "frequency_below_which_heat_is_carried_cm-1": {"50%": 27, "90%": 76}, "percent_of_heat_by_frequency_cm-1": {"0 to 10": 8, "10 to 20": 22, "20 to 30": 26, "30 to 40": 14, "40 to 50": 11, "50 to 60": 5, "60 to 70": 2, "70 to 80": 2, "80 to 90": 2, "90 to 100": 3, "over 100": 5}, "percent_of_heat_by_branch": {"1": 21, "2": 24, "3": 8, "4": 10, "5": 3, "6": 3, "7 to 24": 30}, "modes_that_carry_the_most_heat": [{"branch": 2, "at": "q = (1/13, 0, 0)", "equivalent_wavevectors": 6, "frequency_cm-1": 11, "speed_km_per_s": 1.6, "lifetime_ps": 220, "percent_of_heat": 2.6}, {"branch": 3, "at": "q = (0, 0, 1/3)", "equivalent_wavevectors": 2, "frequency_cm-1": 10, "speed_km_per_s": 3.9, "lifetime_ps": 340, "percent_of_heat": 2.4}, {"branch": 1, "at": "q = (1/13, 0, 0)", "equivalent_wavevectors": 6, "frequency_cm-1": 10, "speed_km_per_s": 1.6, "lifetime_ps": 190, "percent_of_heat": 2.3}, {"branch": 2, "at": "q = (1/13, 0, 2/3)", "equivalent_wavevectors": 6, "frequency_cm-1": 15, "speed_km_per_s": 2.4, "lifetime_ps": 120, "percent_of_heat": 2.2}, {"branch": 4, "at": "q = (0, 1/13, 1/3)", "equivalent_wavevectors": 6, "frequency_cm-1": 24, "speed_km_per_s": 3.3, "lifetime_ps": 48, "percent_of_heat": 2.1}, {"branch": 4, "at": "q = (1/13, 0, 0)", "equivalent_wavevectors": 6, "frequency_cm-1": 25, "speed_km_per_s": 3.5, "lifetime_ps": 36, "percent_of_heat": 2.1}, {"branch": 2, "at": "q = (0, 1/13, 1/3)", "equivalent_wavevectors": 6, "frequency_cm-1": 13, "speed_km_per_s": 1.7, "lifetime_ps": 160, "percent_of_heat": 1.8}, {"branch": 2, "at": "q = (1/13, 0, 1/3)", "equivalent_wavevectors": 6, "frequency_cm-1": 10, "speed_km_per_s": 1.4, "lifetime_ps": 220, "percent_of_heat": 1.8}], "heat_capacity_weighted_anharmonic_linewidth_percent_of_frequency": 3.0, "cubic_forces_at_classical_thermal_displacements_percent_of_harmonic": 24, "four_phonon_percent_of_heat_carrying_phonons_scattering": 33, "tunnelling_percent_of_conductivity": 4}, "structure": {"cell": {"a": 4.388, "c": 42.991}, "sites": [["Cd", "3a", 0, 0, 0], ["Cd", "3a", 0, 0, 0.2419], ["Cd", "3a", 0, 0, 0.4943], ["Cd", "3a", 0, 0, 0.747], ["Te", "3a", 0, 0, 0.3074], ["Se", "3a", 0, 0, 0.0612], ["Se", "3a", 0, 0, 0.5559], ["Se", "3a", 0, 0, 0.8085]], "relaxed_in": "r²SCAN+rVV10", "starting_structure": "a calculated one from the Alexandria database"}, "ground_state": {"method": "r²SCAN+rVV10", "program": "dft", "energy_above_hull_meV_per_atom": 14, "magnetic_order": "none"}, "notes_on_the_results": {"notes": ["The conductivity would be 79% higher without four-phonon scattering, and 1% lower in the relaxation-time approximation. The rise without four-phonon scattering is more than those collisions' share suggests, partly since it rests on modes with little other scattering, which are sampled coarsely.", "Our own correction for the longest sound waves, which phono3py's mesh samples poorly, gives 7% of the conductivity.", "Tunnelling isn't calculated again for the mean values without four-phonon scattering, with one isotope of each element and in grains, but is held at 0.13 W/(m K).", "By the fitted force constants, the lowest optical mode at Γ is 23 cm⁻¹, moving the atoms mostly perpendicular to c, with 56% of its kinetic energy on Cd (29% on Cd1 and 16% on Cd2), 28% on Te and 16% on Se; and the lowest mode of the waves that double the cell, at q = (0, 0, 3/2), is 15 cm⁻¹, moving the atoms mostly perpendicular to c, with 56% of its kinetic energy on Cd (23% on Cd4 and 19% on Cd1), 25% on Se (15% on Se1) and 19% on Te. Under 40 cm⁻¹ the fit can be off by tens of cm⁻¹, and can hide a weak instability.", "A separate calculation of its harmonic spectrum, by frozen waves, found no imaginary mode at its own wavevectors.", "The remaining notes are on the crystal's structure and ground state.", "Another structure of this formula, one from the Materials Project in space group Pmm2, lies 6 meV per atom below the crystal.", "In r²SCAN+rVV10, a gap as narrow as this crystal's is often half the real one, or less."]}, "run_times": {"this_property": ["Drawing of randomly displaced supercells: 1 s on 4 vCPUs (AMD EPYC).", "r²SCAN+rVV10 single point, 174 runs: from 21 s (32 atoms, 18 k-points) to 57 s (40 atoms, 48 k-points) on 16 vCPUs (AMD EPYC), summing to 1.8 h.", "r²SCAN DFPT permittivity and Born charges with their ground state (8 atoms, 196 k-points, further k-points of its own for the field's response): 56 s on 16 vCPUs (AMD EPYC).", "phono3py and FourPhonon, phonon Boltzmann transport with three-phonon scattering and randomly sampled four-phonon processes, after a fit of force constants to given forces (8 atoms, 1,521 three-phonon q-points): 2.4 min on 16 vCPUs (AMD EPYC).", "Together these used 29 vCPU-hours."]}}